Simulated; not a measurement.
{"formula": "TlMnSn2Cl8", "space_group": "P-1", "property": "Mössbauer parameters", "of": {"nucleus": "119Sn"}, "method": {"name": "r²SCAN+rVV10", "program": "dft", "known_error": "In our tests its isomer shifts missed 27 measured ones by 0.12 mm/s on average, and its splittings were typically a quarter off, and too large for tin(II)."}, "notes": ["The parameters are for atoms at rest. Velocities are for the γ ray of 23.87 keV. They are calculated without the U, on the structure and in the magnetic order that r²SCAN+U+rVV10 gave. The splitting has the sign of eQVzz, for the excited level's tabulated quadrupole moment Q of −132 mb (Stone, IAEA, INDC(NDS)-0833, 2021).", "The hyperfine field rests on the calculated magnetic order, leaves out its orbital and dipolar parts, and isn't given as a value. At Sb in Pd₂MnSb it was 15% too large (Phys. Rev. C 13, OSTI 7362589).", "The isomer shift is against CaSnO₃ or SnO₂, from the density at the nucleus by a straight line that is fitted to the measured shifts of 27 sites. How well it ranks similar crystals hasn't been tested.", "Spin–orbit coupling is left out, which can move the gradients at and beside Tl and Sn. In our tests it moved some heavy elements' by next to nothing, and Bi's in Bi₂Se₃ by over half.", "The gradients are those of the magnetic state, whose order, uneven filling of the orbitals or slight distortion can give a site a gradient or an asymmetry that the structure's symmetry forbids.", "The remaining notes are on the crystal's structure and ground state.", "In our tests on five chlorides and bromides, the gap in r²SCAN with a U was up to 1.5 eV too narrow.", "r²SCAN+U+rVV10 can choose the wrong magnetic order, or give one to a crystal that really has none."], "caution": "The crystal's structure or ground state is in some doubt; see the notes after the results.", "structure": {"cell": {"a": 6.442, "b": 6.36, "c": 8.292, "alpha": 85.69, "beta": 71.48, "gamma": 85.21}, "sites": [["Tl", "1a", 0, 0, 0], ["Mn", "1b", 0, 0, 0.5], ["Sn", "2i", 0.391, 0.4482, 0.265], ["Cl", "2i", 0.0852, 0.276, 0.6239], ["Cl", "2i", 0.2087, 0.7752, 0.6265], ["Cl", "2i", 0.2434, 0.5293, 0.0032], ["Cl", "2i", 0.3554, 0.0588, 0.2226]], "relaxed_in": "r²SCAN+U+rVV10 (U = 1.7 eV on Mn)", "starting_structure": "a calculated one from the Alexandria database"}, "values": {"sites": {"Sn": {"isomer_shift_mm_per_s": 3.88, "quadrupole_splitting_mm_per_s": 1.17, "Vzz_1e21_V_per_m2": -13.2, "asymmetry": 0.64, "Vzz_axis": "at 39° to its shortest bond (to Cl)", "contact_hyperfine_field_T": null}}}, "ground_state": {"method": "r²SCAN+U+rVV10", "program": "dft", "energy_above_hull_meV_per_atom": 122, "magnetic_order": "ferromagnetic", "kind_of_order_is_decided_in_this_method": false}, "notes_on_the_results": {"notes": ["At Sn the calculation gives a contact hyperfine field of −5.9 T, counted as positive along the crystal's net spin moment.", "By Löwdin's projections, Sn's valence shell holds 1.90 s and 1.36 p electrons, of which the p orbital along the axis of Vzz holds 0.54 electrons, and the two across it 0.41 each on average. These counts move charge from anions to cations, so they compare only between sites with like neighbours, and to about 0.03 electron. In our tests an imbalance of under 0.2 electron followed the gradient poorly. In a few test crystals an s electron was worth about +3.6 mm/s of shift, and a p electron −0.4.", "The remaining notes are on the crystal's structure and ground state.", "The crystal's relaxation moved far from the starting structure.", "The magnetic order is undecided, since the lowest states are too close to rank with confidence.", "The gap depends on the order: in r²SCAN+U+rVV10 and on the same k-points, another state, with opposed spins and no net moment, has a gap that is 0.06 eV wider.", "The electrons with a U may settle in several states, and this is the lowest that a search found in this cell."]}, "run_times": {"this_property": ["r²SCAN+rVV10 single point, 3 runs (12 atoms, spin-polarised): from 18 s (36 k-points) to 51 s (120 k-points) on 16 vCPUs, summing to 94 s.", "r²SCAN+rVV10 single point with electric field gradients (12 atoms, 120 k-points, spin-polarised): 34 s on 16 vCPUs (AMD EPYC).", "Together these used 34 vCPU-minutes."]}}